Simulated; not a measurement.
{"formula": "NiCuAu", "space_group": "Cmcm", "property": "relaxed structure and formation energy", "method": {"name": "r²SCAN", "program": "our DFT code", "known_error": "On magnetic metals in our tests, it missed measured formation enthalpies by 0.08 eV per atom and volumes by 2% on average. Its competing phases and elements may have used any of our builds. Put on one zero, their energies agreed within 0.13 meV per atom in nine of ten, but about one magnetic run in fifty ended in another state."}, "notes": ["A learned potential took the relaxation's first steps, and DFT finished it. No distortion of lower symmetry was looked for, except any that an order of spins or orbitals brings, so the crystal may be unstable against one.", "The values with spin–orbit coupling rest on a further run, with no atom moved and the spins started along c. All the others leave it out. In our tests on six compounds, our DFT code and VASP differed by 0.01 eV per atom on average in the coupling's effect on the formation energy.", "The hull is built from a list of measured and predicted phases of these elements, in the same method. Most of those were relaxed by a learned potential and then loosely by DFT, which in a few left the potential's cell as it was.", "In our tests the cohesive energies of 22 transition metals missed by 0.4 eV per atom on average, and a compound carries its elements' errors in proportion.", "The states at the Fermi level are averaged over about 0.1 eV.", "The formation energy is relative to ferromagnetic fcc Ni, fcc Cu and fcc Au."], "caution": "Some of these results are doubtful; see the notes after them.", "structure": {"cell": {"a": 3.654, "b": 11.413, "c": 3.788}, "sites": [["Ni", "4c", 0, 0.2481, 0.25], ["Cu", "4c", 0, 0.5932, 0.25], ["Au", "4c", 0, 0.9097, 0.25]], "relaxed_in": "r²SCAN", "before_relaxation": {"source": "a calculated one from the Alexandria database", "space_group": "Cmcm", "cell": {"a": 3.695, "b": 11.529, "c": 3.847}, "sites": [["Ni", "4c", 0, 0.248, 0.25], ["Cu", "4c", 0, 0.5931, 0.25], ["Au", "4c", 0, 0.9098, 0.25]]}}, "values": {"formation_energy_eV_per_atom": 0.051, "energy_above_hull_meV_per_atom": 87, "cohesive_energy_eV_per_atom": 3.94, "band_gap_eV": 0.0, "states_at_fermi_level_per_eV_per_atom": 0.58, "unenhanced_sommerfeld_coefficient_mJ_per_K2_per_mol_of_atoms": 1.36, "density_g_per_cm3": 13.42, "volume_Å3_per_atom": 13.17, "magnetic_order": "ferromagnetic", "kind_of_order_is_decided_in_this_method": false, "net_moment_μB_per_formula_unit": 0.28, "formation_energy_with_spin_orbit_eV_per_atom": 0.034, "band_gap_with_spin_orbit_eV": 0.0, "states_at_fermi_level_with_spin_orbit_per_eV_per_atom": 0.6, "dimensions_of_bonding": 3, "is_polar": false, "nearest_neighbours_Å": {"Ni–Cu": 2.54, "Ni–Au": 2.6}, "neighbours": {"Ni": "4 Cu (2 at 2.54 and 2 at 2.62 Å), 4 Au (2 at 2.60 and 2 at 2.61 Å) and 4 Ni at 2.63 Å [cuboctahedron]", "Cu": "4 Ni (2 at 2.54 and 2 at 2.62 Å), 6 Au (4 at 2.63 and 2 at 2.78 Å) and 2 Cu at 2.85 Å [cuboctahedron]", "Au": "4 Ni (2 at 2.60 and 2 at 2.61 Å), 6 Cu (4 at 2.63 and 2 at 2.78 Å) and 2 Au at 2.80 Å [cuboctahedron]"}, "lowest_mixture_of_other_formulas": [{"formula": "CuAu", "space_group": "P4/mmm", "share_of_atoms": 0.667, "formation_energy_eV_per_atom": -0.055, "structure_is_from": "the Materials Project"}, {"formula": "Ni", "share_of_atoms": 0.333}], "energy_above_that_mixture_meV_per_atom": 87}, "notes_on_the_results": {"notes": ["Another structure of this formula, one from the Materials Project in space group P3m1, lies 106 meV per atom above the crystal.", "The magnetic order is undecided, since the lowest states are too close to rank with confidence. DFT often gives a metal weak moments that the real one lacks, so this one's may not be real."]}, "run_times": {"relaxation_and_ground_state": ["The learned potential PET-OMat, first guess at the structure, which DFT may not use (6 atoms): 11 s on 4 vCPUs (AMD EPYC).", "Our DFT code, r²SCAN single point, 10 runs: from 9 s (6 atoms, 120 k-points, spin-polarised) to 47 s (12 atoms, 200 k-points, spin-polarised, light settings) on 4 vCPUs (AMD EPYC), summing to 3.9 min.", "Our DFT code, r²SCAN single point, 7 runs (spin-polarised): from 17 s (6 atoms, 1,344 k-points) to 36 s (12 atoms, 270 k-points, light settings) on 16 vCPUs (AMD EPYC), summing to 2.9 min.", "Our DFT code, r²SCAN relaxation (6 atoms, 480 k-points, spin-polarised, 6 steps): 13 s on 16 vCPUs (AMD EPYC).", "Our DFT code, r²SCAN single point with band energies (6 atoms, 1,344 k-points, bands at 447 k-points, spin-polarised): 22 s on 16 vCPUs (AMD EPYC).", "Our DFT code, r²SCAN single point with density of states (6 atoms, 288 k-points, 2,304-point k-mesh for the density of states, spin-polarised): 14 s on 16 vCPUs (AMD EPYC).", "Our DFT code, r²SCAN+SOC single point with density of states (6 atoms, 288 k-points, 2,304-point k-mesh for the density of states): 42 s on 16 vCPUs (AMD EPYC).", "Together these used 88 vCPU-minutes."]}}